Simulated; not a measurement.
{"formula": "Ba3GeAs4", "space_group": "Pnma", "property": "effective masses", "method": {"name": "r²SCAN+rVV10 without spin–orbit coupling or phonons, as the bare bands' conductivity masses, averaged over each edge's carriers at 300 K", "program": "The DFT code and BoltzTraP2 26.3.1", "known_error": "In our tests against HSE06 with spin–orbit coupling, r²SCAN's mean masses were 8% off for the electrons of 12 semiconductors and 13% off for the holes of nine, which were mostly too light."}, "notes": ["A carrier's mass is the harmonic mean over directions.", "The distance to the next band is the least at one k-point, among the states within 0.1 eV of the edge.", "Coordinates of k are in the reciprocal axes of the conventional cell."], "caution": "The crystal's structure or ground state is in some doubt; see the notes after the results.", "values": {"electron_mass_mₑ": 0.68, "electron_masses_by_direction_mₑ": {"along b": 0.26, "along c": 3.8, "along a": 4.2}, "electron_density_of_states_mass_mₑ": 3.1, "effective_density_of_conduction_states_at_300_K_per_cm3": 1.4e+20, "conduction_bottom_at": "near k = (0.2, 0, 0)", "distance_to_the_next_conduction_band_eV": 0.0, "hole_mass_mₑ": 0.74, "hole_masses_by_direction_mₑ": {"along b": 0.47, "along c": 0.96, "along a": 1.1}, "hole_density_of_states_mass_mₑ": 1.1, "effective_density_of_valence_states_at_300_K_per_cm3": 2.9e+19, "valence_top_at": "near k = (0.44, 0, 0)", "distance_to_the_next_valence_band_eV": 0.0}, "structure": {"cell": {"a": 8.647, "b": 11.055, "c": 10.104}, "sites": [["Ba", "4c", 0.1603, 0.25, 0.0914], ["Ba", "8d", 0.0346, 0.5487, 0.3138], ["Ge", "4c", 0.2715, 0.25, 0.5531], ["As", "4c", 0.043, 0.25, 0.4144], ["As", "4c", 0.2071, 0.25, 0.7818], ["As", "8d", 0.1311, 0.5452, 0.9702]], "relaxed_in": "r²SCAN+rVV10", "starting_structure": "a calculated one from the Alexandria database"}, "ground_state": {"method": "r²SCAN+rVV10", "program": "dft", "energy_above_hull_meV_per_atom": 16, "magnetic_order": "none"}, "notes_on_the_results": {"notes": ["The remaining notes are on the crystal's structure and ground state.", "At its size, the gap in r²SCAN+rVV10 is typically 20 to 40% too narrow, by our tests, and can be under half the real one."]}, "run_times": {"this_property": ["r²SCAN+rVV10 single point with band energies, 7 runs (32 atoms, 36 k-points): from 15 s (bands at 2 k-points) to 2.3 min (bands at 320 k-points) on 16 vCPUs, summing to 9.2 min.", "BoltzTraP2, band interpolation and Boltzmann transport (32 atoms, 12 bands, 616 irreducible k-points): 13 s on 4 vCPUs (AMD EPYC).", "Together these used 2.5 vCPU-hours."]}}